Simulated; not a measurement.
{"formula": "BaSrGa", "space_group": "I4mm", "property": "magnetic ground state among collinear orders", "method": {"name": "r²SCAN+rVV10", "program": "dft", "known_error": "On metals with no moment on V to Ni or in an f shell in our tests, it told rightly whether a magnet has a net moment or is an antiferromagnet in 4 of 7, gave moments to 7 of 18 that have no magnetic order, and made weak magnets' moments several times too large. Its competing phases and elements may have used any of our builds. Put on one zero, their energies agreed within 0.13 meV per atom in nine of ten, but about one magnetic run in fifty ended in another state."}, "notes": ["The moments are spins alone, and a site's is that within a sphere whose radius is about 0.4 of its atom's shortest bond.", "The polarisation is averaged over about 0.1 eV.", "This is the lowest state found from two collinear starts."], "caution": "Some of these results are doubtful; see the notes after them.", "structure": {"cell": {"a": 4.018, "c": 14.702}, "sites": [["Ba", "2a", 0, 0, 0], ["Sr", "2a", 0, 0, 0.2519], ["Ga", "2a", 0, 0, 0.6368]], "relaxed_in": "r²SCAN+rVV10", "starting_structure": "a calculated one from the Alexandria database"}, "values": {"magnetic_order": "ferromagnetic", "kind_of_order_is_decided_in_this_method": false, "net_moment_μB_per_formula_unit": 0.23, "magnetisation_T": 0.023, "site_moments_μB": {"Ba": 0.04, "Ga": -0.05}, "spin_polarisation_at_fermi_level_percent": 33}, "ground_state": {"method": "r²SCAN+rVV10", "program": "dft", "energy_above_hull_meV_per_atom": 37}, "notes_on_the_results": {"notes": ["The magnetic order is undecided, since no order with opposed spins was tried. The values are for parallel spins. DFT often gives a metal weak moments that the real one lacks, so this one's may not be real."]}}